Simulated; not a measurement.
{"formula": "Y2C", "space_group": "Fd-3m", "property": "a calculation that gave no result", "of": {"calculation": "magnetocrystalline anisotropy", "settings": {"functional": "r2SCAN", "self-consistent": false}}, "method": {"name": "magnetocrystalline anisotropy, for the crystal as relaxed in r²SCAN", "program": "dft"}, "caution": "The crystal's structure or ground state is in some doubt; see the notes after the results.", "structure": {"origin_choice": 2, "cell": {"a": 10.341}, "sites": [["Y", "32e", 0.2402, 0.2402, 0.2402], ["C", "16c", 0, 0, 0]], "relaxed_in": "r²SCAN", "starting_structure": "a calculated one from the Alexandria database"}, "ground_state": {"method": "r²SCAN", "program": "dft", "energy_above_hull_meV_per_atom": 17, "magnetic_order": "ferromagnetic"}, "notes_on_the_results": {"notes": ["No orbital moments are given, since the spins' response to spin–orbit coupling could not be solved. By its cubic symmetry the crystal has no anisotropy of second order.", "The remaining notes are on the crystal's structure and ground state.", "The crystal lies 17 meV per atom above another structure of this formula, a measured one (COD 1531888) in space group R-3m.", "DFT often gives a metal weak moments that the real one lacks, so this one's may not be real."]}, "run_times": {"this_calculation": ["r²SCAN single point with force-theorem magnetic anisotropy, stopped by an error (12 atoms, 5×5×5 k-mesh, spin-polarised): 22 s on 16 vCPUs (AMD EPYC)."]}}